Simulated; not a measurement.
{"formula": "Sc4TiRh5", "space_group": "P4/mmm", "property": "plasma frequency and Fermi velocity", "method": {"name": "r²SCAN", "program": "The DFT code and BoltzTraP2 26.3.1", "known_error": "In our tests on 28 metals, its plasma frequencies missed the measured ones by 13% in the median and were mostly too high, most of all in the magnets Fe and FeSn, at 1.7 and 2.6 times the measured."}, "notes": ["BoltzTraP2 interpolated the bands from 15015 irreducible k-points. The sums over the Fermi surface are at 300 K, without spin–orbit coupling. The plasma frequency is Drude's, unscreened. All electrons are taken to have one mean free path λ, which isn't calculated. Correlations that make electrons heavier are left out."], "values": {"plasma_frequency_eV": 3.61, "rms_fermi_velocity_1e5_m_per_s": 3.81, "resistivity_times_mean_free_path_1e-16_ohm_m2": 15.5, "lowest_plasma_frequency_eV": 3.58, "highest_plasma_frequency_eV": 3.69, "resistivity_times_mean_free_path_along_best_axis_1e-16_ohm_m2": 15.3, "resistivity_times_mean_free_path_along_worst_axis_1e-16_ohm_m2": 16.1}, "structure": {"cell": {"a": 3.182, "c": 16.001}, "sites": [["Sc", "2g", 0, 0, 0.1973], ["Sc", "2g", 0, 0, 0.399], ["Ti", "1a", 0, 0, 0], ["Rh", "1d", 0.5, 0.5, 0.5], ["Rh", "2h", 0.5, 0.5, 0.0914], ["Rh", "2h", 0.5, 0.5, 0.2967]], "relaxed_in": "r²SCAN", "starting_structure": "a calculated one from the Alexandria database"}, "ground_state": {"method": "r²SCAN", "program": "dft", "energy_above_hull_meV_per_atom": 13, "magnetic_order": "none"}, "notes_on_the_results": {"notes": ["The plasma frequency is 3.58 eV in the ab plane and 3.69 along c, with a root mean square of 3.61. On their own k-mesh, these sums have 0.56 states per eV and atom at the Fermi level.", "The resistivity times λ is 15.3 × 10⁻¹⁶ Ω m² in the ab plane and 16.1 along c, with a harmonic mean of 15.5."]}, "run_times": {"this_property": ["r²SCAN single point with band energies (10 atoms, 288 k-points, bands at 63 k-points): 15 s on 4 vCPUs (AMD EPYC).", "r²SCAN single point with band energies, 31 runs (10 atoms, 288 k-points): from 9 s (bands at 144 k-points) to 33 s (bands at 1,072 k-points) on 16 vCPUs (AMD EPYC), summing to 11 min.", "BoltzTraP2, band interpolation and Boltzmann transport, 5 runs (10 atoms): from 6 s (9 bands, 63 irreducible k-points) to 33 s (10 bands, 2,079 irreducible k-points) on 4 vCPUs (AMD EPYC), summing to 61 s.", "BoltzTraP2, band interpolation and Boltzmann transport, 2 runs (10 atoms, 10 bands): 2.6 min (5,676 irreducible k-points) and 21 min (15,015 irreducible k-points) on 32 vCPUs (AMD EPYC).", "Together these used 16 vCPU-hours."]}}